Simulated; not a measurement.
{"formula": "FeNi", "space_group": "Fd-3m", "property": "magnetic ground state among collinear orders", "method": {"name": "r²SCAN", "program": "dft", "known_error": "On metals of V to Ni other than oxides and halides in our tests, it told rightly whether a magnet has a net moment or is an antiferromagnet in 82 of 96, made strong magnets' net moments 14% too large on average, and gave moments to 13 of 22 that have no magnetic order. Its competing phases and elements may have used any of our builds. Put on one zero, their energies agreed within 0.13 meV per atom in nine of ten, but about one magnetic run in fifty ended in another state."}, "notes": ["The moments are spins alone, and a site's is that within a sphere whose radius is about 0.4 of its atom's shortest bond.", "Moments that are too large can reverse the polarisation's sign, as they do in iron.", "r²SCAN puts the magnetic metals Cr, Fe and Co too low in energy beside many of their compounds, so one that has been made can seem unstable, most of all where that element is among its competing phases.", "In our tests r²SCAN made most magnetic metals' net moments too large, a few by over half. A weak moment can be several times too large, and even a large one may not be real."], "caution": "Some of these results are doubtful; see the notes after them.", "values": {"magnetic_order": "ferromagnetic", "kind_of_order_is_decided_in_this_method": true, "net_moment_μB_per_formula_unit": 3.51, "magnetisation_T": 1.82, "site_moments_μB": {"Fe": 2.92, "Ni": 0.77}, "spin_polarisation_at_fermi_level_percent": -67, "list_of_orders": [{"order": "parallel spins", "energy_meV_per_magnetic_atom": 0}, {"order": "spins opposed in 1/4 of the Fe–Fe pairs at 2.44 Å and 7/12 at 4.68 Å", "energy_meV_per_magnetic_atom": 114}, {"order": "spins opposed in 1/4 of the Fe–Fe pairs at 2.44 Å and 3/4 at 4.68 Å", "energy_meV_per_magnetic_atom": 114}, {"order": "spins opposed in 3/4 of the Fe–Fe pairs at 2.44 Å and 1/4 at 4.68 Å", "energy_meV_per_magnetic_atom": 150}, {"order": "spins opposed in all of the Fe–Fe pairs at 2.44 Å and all at 4.68 Å", "energy_meV_per_magnetic_atom": 189}]}, "measured": ["Measured on Fe0.5Ni0.5 (alloy, Fm-3m): ordered moment 2.6 μB (for Fe, neutron diffraction and magnetometry).", "Measured on Fe0.5Ni0.5 (alloy, Fm-3m): ordered moment 0.78 μB (single crystal, for Ni, 300 K, disordered, neutron scattering).", "Measured on FeNi (alloy, Fm-3m): ordered moment 2.6 μB (for Fe, neutron diffuse scattering).", "Measured on Fe0.5Ni0.5 (alloy, Fm-3m): ordered moment 0.67 μB (for Ni, neutron diffraction and magnetometry).", "Measured on Ni50Fe50 (fcc, Fm-3m): saturation magnetisation 1.6 T.", "Measured on Fe50Ni50 (Fm-3m): saturation magnetisation 1.6 T (300 K, saturation flux density, quasi-static).", "Measured on Ni50Fe50 (Fm-3m): saturation magnetisation 1.596 T (298 K).", "Measured on Fe0.5Ni0.5 (alloy, Fm-3m): saturation moment per atom 1.65 μB (magnetisation).", "Measured on FeNi (alloy, Fm-3m): saturation moment per atom 1.64 μB (magnetic induction).", "Measured on Fe0.5Ni0.5 (alloy, Fm-3m): saturation moment per atom 1.69 μB (experimental value quoted from Swartzendruber et al.)."], "structure": {"origin_choice": 2, "cell": {"a": 5.638}, "sites": [["Fe", "8a", 0.125, 0.125, 0.125], ["Ni", "8b", 0.375, 0.375, 0.375]], "relaxed_in": "r²SCAN", "starting_structure": "a calculated one from the Alexandria database"}, "ground_state": {"method": "r²SCAN", "program": "dft", "energy_above_hull_meV_per_atom": 98}, "notes_on_the_results": {"notes": ["By their coarse meshes of k-points, the list's energies can be several meV off.", "The polarisation is averaged over about 0.1 eV, and is negative since it favours the minority spin.", "The crystal lies 98 meV per atom above another structure of this formula, a measured one (COD 9010017) in space group P4/mmm.", "This is the lowest state found from eight collinear starts. The list's distances and energies, per Fe or Ni atom, are from rougher runs with fewer k-points, on the structure relaxed from parallel spins. With the two compared states relaxed and with the full k-points, the best other state (spins opposed in 1/4 of the pairs at 2.44 Å and 3/4 at 4.68 Å) lies 101 meV per Fe or Ni atom higher. The list leaves out further states, from +150 up."]}}